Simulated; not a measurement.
{"series": "AlN with 3 X on cation sites and 1 cation vacancy, in a cell of 48 formula units, as a film at +1% strain", "what_changes": "the element X", "about": "These values are gathered from the members' own records, and the series may have further members that aren't given here. A pair of members is compared in the methods that have both. The methods disagree on it if two put it in opposite orders, each by more than any stated margin, and it's otherwise too close to tell if one is within that margin. Signs are counted likewise. A percentage is null where the mean size is within the margin. Agreement between methods doesn't show that they're right.", "quantities": [{"quantity": "the wurtzite phase's gap, in eV", "methods_and_checks": ["DFT, from structures that the learned potential PET-MAD proposed. Each semilocal functional has its own relaxations, and any other method is a single point on those of r²SCAN+rVV10. A film is a bulk cell, strained from its own composition's stress-free wurtzite phase. The gap counts a defect's level. The nearest checks against measurements follow. The HSE06 gap, against AlScN, AlBN, AlYN and ZnMgO films: 12% off on 13 values (mark 10%); the changes are 39% off; 7 of 8 go the right way. This missed our marks."], "members": [{"member": "Hf", "r²SCAN+rVV10": 3.13, "r²SCAN": 3.13, "PBEsol": 2.5, "LDA": 2.72, "HSE06": 3.86}, {"member": "Zr", "r²SCAN+rVV10": 2.88, "r²SCAN": 2.88, "PBEsol": 2.46, "LDA": 2.44, "HSE06": 3.73}, {"member": "Si", "r²SCAN+rVV10": 3.21, "r²SCAN": 3.21, "PBEsol": 2.54, "LDA": 2.81, "HSE06": 3.96}], "agreement": {"margin": 0.03, "all methods": {"on_each_member's_sign": {"agree": 3, "disagree": 0}, "on_each_pair's_order": {"agree": 3, "disagree": 0}}, "r²SCAN against r²SCAN+rVV10": {"on_each_member's_sign": {"agree": 3, "disagree": 0}, "on_each_pair's_order": {"agree": 3, "disagree": 0}, "mean_difference": 0.0, "mean_absolute_difference_as_percent_of_the_mean_size": 0.0, "mean_absolute_difference_in_changes_between_members_as_percent_of_their_mean_size": 0.0}, "PBEsol against r²SCAN+rVV10": {"on_each_member's_sign": {"agree": 3, "disagree": 0}, "on_each_pair's_order": {"agree": 3, "disagree": 0}, "mean_difference": -0.573, "mean_absolute_difference_as_percent_of_the_mean_size": 18.7, "mean_absolute_difference_in_changes_between_members_as_percent_of_their_mean_size": 75.8}, "LDA against r²SCAN+rVV10": {"on_each_member's_sign": {"agree": 3, "disagree": 0}, "on_each_pair's_order": {"agree": 3, "disagree": 0}, "mean_difference": -0.417, "mean_absolute_difference_as_percent_of_the_mean_size": 13.6, "mean_absolute_difference_in_changes_between_members_as_percent_of_their_mean_size": 12.1}, "HSE06 against r²SCAN+rVV10": {"on_each_member's_sign": {"agree": 3, "disagree": 0}, "on_each_pair's_order": {"agree": 3, "disagree": 0}, "mean_difference": 0.777, "mean_absolute_difference_as_percent_of_the_mean_size": 25.3, "mean_absolute_difference_in_changes_between_members_as_percent_of_their_mean_size": 36.4}}}, {"quantity": "the barrier to uniform reversal by the layered hexagonal structure, in meV per formula unit", "methods_and_checks": ["DFT, from structures that the learned potential PET-MAD proposed. Each semilocal functional has its own relaxations, and any other method is a single point on those of r²SCAN+rVV10. A film is a bulk cell, strained from its own composition's stress-free wurtzite phase. A barrier is its top over the starting state, so it leaves out the larger climb from any lower structure on the way. Barriers have no measured values. The nearest checks against measurements follow, for r²SCAN+rVV10. The steepest slope of a uniform reversal's energy against its polarisation, in stress-free cells, against alloy films' coercive fields: 4.0 times as large on 9 values (mark 50%). This missed our marks. In clamped AlScN it's 6 times. Films switch by nuclei and moving walls. That slope's relative changes, against those of coercive fields: the changes are 39% off; 12 of 14 go the right way. This met our marks."], "members": [{"member": "Hf", "r²SCAN+rVV10": 286.0, "r²SCAN": 292.8, "PBEsol": 251.7, "LDA": 255.2, "HSE06": 285.3}, {"member": "Zr", "r²SCAN+rVV10": 263.7, "r²SCAN": 270.9, "PBEsol": 228.5, "LDA": 230.1, "HSE06": 259.8}, {"member": "Si", "r²SCAN+rVV10": 337.2, "r²SCAN": 344.0, "PBEsol": 302.1, "LDA": 305.6, "HSE06": 335.1}], "agreement": {"margin": 2.0, "all methods": {"on_each_member's_sign": {"agree": 3, "disagree": 0}, "on_each_pair's_order": {"agree": 3, "disagree": 0}}, "r²SCAN against r²SCAN+rVV10": {"on_each_member's_sign": {"agree": 3, "disagree": 0}, "on_each_pair's_order": {"agree": 3, "disagree": 0}, "mean_difference": 6.93, "mean_absolute_difference_as_percent_of_the_mean_size": 2.3, "mean_absolute_difference_in_changes_between_members_as_percent_of_their_mean_size": 0.5}, "PBEsol against r²SCAN+rVV10": {"on_each_member's_sign": {"agree": 3, "disagree": 0}, "on_each_pair's_order": {"agree": 3, "disagree": 0}, "mean_difference": -34.9, "mean_absolute_difference_as_percent_of_the_mean_size": 11.8, "mean_absolute_difference_in_changes_between_members_as_percent_of_their_mean_size": 1.2}, "LDA against r²SCAN+rVV10": {"on_each_member's_sign": {"agree": 3, "disagree": 0}, "on_each_pair's_order": {"agree": 3, "disagree": 0}, "mean_difference": -32.0, "mean_absolute_difference_as_percent_of_the_mean_size": 10.8, "mean_absolute_difference_in_changes_between_members_as_percent_of_their_mean_size": 3.8}, "HSE06 against r²SCAN+rVV10": {"on_each_member's_sign": {"agree": 3, "disagree": 0}, "on_each_pair's_order": {"agree": 3, "disagree": 0}, "mean_difference": -2.23, "mean_absolute_difference_as_percent_of_the_mean_size": 0.8, "mean_absolute_difference_in_changes_between_members_as_percent_of_their_mean_size": 4.4}}}, {"quantity": "the barrier on the lowest free path found, in meV per formula unit", "methods_and_checks": ["DFT, from structures that the learned potential PET-MAD proposed. Each semilocal functional has its own relaxations, and any other method is a single point on those of r²SCAN+rVV10. A film is a bulk cell, strained from its own composition's stress-free wurtzite phase. A barrier is its top over the starting state, so it leaves out the larger climb from any lower structure on the way. On a free path the rows of atoms needn't reverse in step, so its barrier depends on the cell's size. The main method is r²SCAN+rVV10. The other methods have only the saddle that is highest in the main one. Barriers have no measured values. The nearest checks against measurements follow, for r²SCAN+rVV10. The steepest slope of a uniform reversal's energy against its polarisation, in stress-free cells, against alloy films' coercive fields: 4.0 times as large on 9 values (mark 50%). This missed our marks. In clamped AlScN it's 6 times. Films switch by nuclei and moving walls. That slope's relative changes, against those of coercive fields: the changes are 39% off; 12 of 14 go the right way. This met our marks."], "members": [{"member": "Hf", "r²SCAN+rVV10": 77.1, "r²SCAN": 74.1, "PBEsol": 74.7, "LDA": 77.7, "HSE06": 74.5}, {"member": "Zr", "r²SCAN+rVV10": 75.3, "r²SCAN": 73.1, "PBEsol": 72.7, "LDA": 74.7, "HSE06": 73.0}, {"member": "Si", "r²SCAN+rVV10": 67.0, "r²SCAN": 64.4, "PBEsol": 65.1, "LDA": 67.4, "HSE06": 65.3}], "agreement": {"margin": 2.0, "all methods": {"on_each_member's_sign": {"agree": 3, "disagree": 0}, "on_each_pair's_order": {"agree": 2, "disagree": 0, "too_close_to_tell": 1}}, "r²SCAN against r²SCAN+rVV10": {"on_each_member's_sign": {"agree": 3, "disagree": 0}, "on_each_pair's_order": {"agree": 2, "disagree": 0, "too_close_to_tell": 1}, "mean_difference": -2.6, "mean_absolute_difference_as_percent_of_the_mean_size": 3.6, "mean_absolute_difference_in_changes_between_members_as_percent_of_their_mean_size": 7.9}, "PBEsol against r²SCAN+rVV10": {"on_each_member's_sign": {"agree": 3, "disagree": 0}, "on_each_pair's_order": {"agree": 2, "disagree": 0, "too_close_to_tell": 1}, "mean_difference": -2.3, "mean_absolute_difference_as_percent_of_the_mean_size": 3.1, "mean_absolute_difference_in_changes_between_members_as_percent_of_their_mean_size": 6.9}, "LDA against r²SCAN+rVV10": {"on_each_member's_sign": {"agree": 3, "disagree": 0}, "on_each_pair's_order": {"agree": 2, "disagree": 0, "too_close_to_tell": 1}, "mean_difference": 0.133, "mean_absolute_difference_as_percent_of_the_mean_size": 0.7, "mean_absolute_difference_in_changes_between_members_as_percent_of_their_mean_size": 11.9}, "HSE06 against r²SCAN+rVV10": {"on_each_member's_sign": {"agree": 3, "disagree": 0}, "on_each_pair's_order": {"agree": 2, "disagree": 0, "too_close_to_tell": 1}, "mean_difference": -2.2, "mean_absolute_difference_as_percent_of_the_mean_size": 3.0, "mean_absolute_difference_in_changes_between_members_as_percent_of_their_mean_size": 8.9}}}, {"quantity": "the polarisation that reverses by the layered hexagonal structure, in μC/cm²", "methods_and_checks": ["DFT, from structures that the learned potential PET-MAD proposed. Each semilocal functional has its own relaxations, and any other method is a single point on those of r²SCAN+rVV10. A film is a bulk cell, strained from its own composition's stress-free wurtzite phase. The nearest checks against measurements follow, for r²SCAN+rVV10. The polarisation, against the remanent one of AlScN, AlBN, AlYN, AlGdN, GaScN and ZnMgO films: 7% off on 15 values (mark 10%); the changes are 37% off; 6 of 6 go the right way. This met our marks."], "members": [{"member": "Hf", "r²SCAN+rVV10": 123.4, "r²SCAN": 123.4, "PBEsol": 122.0, "LDA": 123.8}, {"member": "Zr", "r²SCAN+rVV10": 120.5, "r²SCAN": 120.6, "PBEsol": 118.8, "LDA": 120.3}, {"member": "Si", "r²SCAN+rVV10": 132.0, "r²SCAN": 131.8, "PBEsol": 130.6, "LDA": 132.6}], "agreement": {"margin": 0.3, "all methods": {"on_each_member's_sign": {"agree": 3, "disagree": 0}, "on_each_pair's_order": {"agree": 3, "disagree": 0}}, "r²SCAN against r²SCAN+rVV10": {"on_each_member's_sign": {"agree": 3, "disagree": 0}, "on_each_pair's_order": {"agree": 3, "disagree": 0}, "mean_difference": -0.0333, "mean_absolute_difference_as_percent_of_the_mean_size": 0.1, "mean_absolute_difference_in_changes_between_members_as_percent_of_their_mean_size": 2.6}, "PBEsol against r²SCAN+rVV10": {"on_each_member's_sign": {"agree": 3, "disagree": 0}, "on_each_pair's_order": {"agree": 3, "disagree": 0}, "mean_difference": -1.5, "mean_absolute_difference_as_percent_of_the_mean_size": 1.2, "mean_absolute_difference_in_changes_between_members_as_percent_of_their_mean_size": 2.6}, "LDA against r²SCAN+rVV10": {"on_each_member's_sign": {"agree": 3, "disagree": 0}, "on_each_pair's_order": {"agree": 3, "disagree": 0}, "mean_difference": 0.267, "mean_absolute_difference_as_percent_of_the_mean_size": 0.3, "mean_absolute_difference_in_changes_between_members_as_percent_of_their_mean_size": 7.0}}}]}